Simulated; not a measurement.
{"material": "GaN with Lu on 16.7% of the cation sites, as a (0001) film at 0% biaxial strain", "series": ["GaN with 8 X on cation sites, in a cell of 48 formula units, as a film at 0% strain: the element X changes", "GaN with n Lu on cation sites, in a cell of 48 formula units, as a film at 0% strain: the number n changes", "GaN with 8 Lu on cation sites, in a cell of 48 formula units, as a film: the strain changes"], "method": "Plane-wave PAW DFT in our DFT code, with static nuclei, in a neutral periodic cell of 48 formula units, Ga40Lu8N48. Structures were searched with the learned potential PET-MAD, which also proposed the steps, and relaxed on r²SCAN+rVV10's forces at the k-point (¼, ¼, ¼). Values in r²SCAN, PBEsol and LDA are each relaxed again in that functional, on its own lattice, and HSE06's are single points on the r²SCAN+rVV10 structures. Energies, gaps and charges are taken on four k-points that include Γ, after a search for lower electronic states, which also tries spin in the main method, and in the others if the gap is narrow. A gap is between the last filled and the first empty level there, a defect's included. The smooth cutoff is centred at 570 eV, or 510 eV in HSE06. The film is a bulk cell with no surfaces, whose plane is held at this strain from the same composition's stress-free wurtzite phase (positive is tensile). Its height is free. The cations are in one fixed quasi-random arrangement. Coordinations are Hoppe's effective ones, with their weighted bond lengths. The dopants' and vacancies' sites aren't searched again in the reversed state, so it can differ in energy. Uniform reversal is a climbing elastic band on which the columns of atoms along c are held in step. The atoms are otherwise free. A barrier is its top over the starting state. That top wasn't tested for a second unstable direction, so a lower way may lie beside it. The polarisation is half the charge that a reversal moves along c, by Berry phases. Those phases, and the images' and the reversed state's energies, are at (¼, ¼, ¼). The steepest slope is the field along c at which the band's own path would run downhill throughout. Nothing is relaxed in a field, so it only estimates the intrinsic coercive field. Real films switch by nuclei and moving walls, at lower fields. The free path holds no atoms, and its barrier depends on the cell's size. It was searched with PET-MAD, on which its way between the saddles rests. The other methods have only the saddle that is highest in the main one.", "known_errors": ["The checks against measurements give mean differences, for r²SCAN+rVV10 unless another method is named. Our marks were set beforehand. A value's is in brackets, and changes between compositions or stresses have to be within 50% of their size, with 80% going the right way.", "The polarisation, against the remanent one of AlScN, AlBN, AlYN, AlGdN, GaScN and ZnMgO films: 7% off on 15 values (mark 10%); the changes are 37% off; 6 of 6 go the right way. This met our marks.", "The steepest slope of a uniform reversal's energy against its polarisation, in stress-free cells, against alloy films' coercive fields: 4.0 times as large on 9 values (mark 50%). This missed our marks. In clamped AlScN it's 6 times. Films switch by nuclei and moving walls.", "That slope's relative changes, against those of coercive fields: the changes are 39% off; 12 of 14 go the right way. This met our marks.", "Barriers have no measured values. Other dopants weren't checked, nor the effects of vacancies.", "VASP's r²SCAN+rVV10 differs by 1% on 6 barriers (of 228 meV per formula unit on average).", "In undoped crystals, on 24 barriers (of 409 meV per formula unit on average), the differences from the RPA are 3% for r²SCAN+rVV10, 4% for r²SCAN, 8% for PBEsol, 4% for LDA and 2% for HSE06.", "The free path is searched twice, the second time harder, and the lower sound one is kept. ", "Our DFT code warns that the Berry phases' mesh is coarse, but 2×2×4 k-points changed 7 polarisations by 0.2% at most.", "Another quasi-random arrangement of the dopants changed 12 uniform barriers by 4% on average, and 19 meV per formula unit at most."], "starting_state": {"r²SCAN+rVV10": {"a_A": 3.265, "c_A": 5.229, "c_over_a": 1.602, "mean_u": 0.3811, "least_and_most_buckling_of_a_column_A": [0.39, 0.69], "volume_per_cation_site_A3": 24.14, "by_element": {"Ga": {"coordination": 4.0, "bond_A": 1.956, "bader_charge_e": 1.65}, "Lu": {"coordination": 4.0, "bond_A": 2.156, "bader_charge_e": 1.96}, "N": {"coordination": 3.8, "bond_A": 1.975, "bader_charge_e": -1.7}}, "mean_stress_in_the_plane_GPa": 0.0}, "gap_eV": {"r²SCAN+rVV10": 2.42, "HSE06": 3.26}}, "uniform_reversal": {"by the layered hexagonal structure": {"motion": "Each buckled layer flattens, and buckles the other way.", "barrier_meV_per_formula_unit": {"r²SCAN+rVV10": 455.3, "r²SCAN": 450.5, "PBEsol": 431.3, "LDA": 452.6, "HSE06": 462.5}, "polarisation_uC_per_cm2": {"r²SCAN+rVV10": 123.2, "r²SCAN": 122.8, "PBEsol": 123.2, "LDA": 125.6}, "steepest_slope_as_a_field_there_and_back_MV_per_cm": {"r²SCAN+rVV10": [36.8, 37.2], "r²SCAN": [36.6, 36.8], "PBEsol": [34.7, 35.1], "LDA": [36.8, 37.1]}, "reversed_state's_energy_meV_per_formula_unit": {"r²SCAN+rVV10": 1.6, "r²SCAN": 1.5, "PBEsol": 1.3, "LDA": 1.5}, "r²SCAN+rVV10": {"anions'_mean_travel_against_the_cations_A": 1.243, "effective_charge_of_an_anion_over_that_travel_e": -2.99, "images": {"charge_switched_uC_per_cm2": [0.0, 5.6, 20.6, 41.2, 65.0, 92.7, 123.5, 154.3, 181.9, 205.1, 225.5, 240.9, 246.4], "energy_meV_per_formula_unit": [0.0, 12.0, 63.6, 167.4, 296.3, 409.2, 455.7, 408.8, 295.9, 169.3, 65.0, 12.5, 1.6], "largest_force_left_eV_per_A": 0.03}}, "top": {"r²SCAN+rVV10": {"a_A": 3.265, "c_A": 5.045, "c_over_a": 1.545, "mean_u": 0.5001, "least_and_most_buckling_of_a_column_A": [-0.01, 0.01], "volume_per_cation_site_A3": 23.29, "by_element": {"Ga": {"coordination": 3.1, "bond_A": 1.858, "bader_charge_e": 1.68}, "Lu": {"coordination": 4.2, "bond_A": 2.133, "bader_charge_e": 1.95}, "N": {"coordination": 2.9, "bond_A": 1.878, "bader_charge_e": -1.72}}, "mean_stress_in_the_plane_GPa": -17.7}, "gap_eV": {"r²SCAN+rVV10": 2.08, "HSE06": 2.91}}}}, "lowest_free_path_found": {"search": "PET-MAD relaxed 10 paths, towards 1 reversed state. The one that was kept, by its r²SCAN+rVV10 top, began as the route by the layered hexagonal structure, taken by single columns. It has 18 high summits in PET-MAD, of which r²SCAN+rVV10 refined 1.", "barrier_meV_per_formula_unit": {"r²SCAN+rVV10": 101.7, "r²SCAN": 96.3, "PBEsol": 95.2, "LDA": 101.7, "HSE06": 94.0}, "r²SCAN+rVV10": {"barrier_eV_per_cell": 4.88, "barrier_over_the_lowest_uniform_one": 0.22, "columns_at_the_top": {"under a fifth of the way": 13, "on their way": 1, "over four fifths of the way": 10}}, "top": {"r²SCAN+rVV10": {"a_A": 3.265, "c_A": 5.296, "c_over_a": 1.622, "mean_u": 0.4831, "least_and_most_buckling_of_a_column_A": [-0.73, 0.71], "volume_per_cation_site_A3": 24.45, "by_element": {"Ga": {"coordination": 3.9, "bond_A": 1.945, "bader_charge_e": 1.65}, "Lu": {"coordination": 4.0, "bond_A": 2.155, "bader_charge_e": 1.96}, "N": {"coordination": 3.8, "bond_A": 1.965, "bader_charge_e": -1.7}}, "mean_stress_in_the_plane_GPa": -2.2}, "gap_eV": {"r²SCAN+rVV10": 2.19, "HSE06": 3.02}}}, "changes": {"from": "GaN with Lu on 16.7% of the cation sites, stress-free", "the barrier to uniform reversal by the layered hexagonal structure, in meV per formula unit": {"r²SCAN+rVV10": 103.2, "r²SCAN": 90.2, "PBEsol": 101.5, "LDA": 112.1, "HSE06": 104.7, "methods_agree_on_the_sign": "yes"}, "the barrier on the lowest free path found, in meV per formula unit": {"r²SCAN+rVV10": 2.1, "r²SCAN": 2.0, "PBEsol": 1.8, "LDA": 1.9, "HSE06": 4.2, "methods_agree_on_the_sign": "too close to tell"}, "the polarisation that reverses by the layered hexagonal structure, in μC/cm²": {"r²SCAN+rVV10": 0.0, "r²SCAN": 0.1, "PBEsol": 0.1, "LDA": 0.0, "methods_agree_on_the_sign": "too close to tell"}}, "r²SCAN+rVV10_structure_at_the_top_by_the_layered_hexagonal_structure": {"cell_A": [[9.796, 0.0, 0.0], [0.0, 11.311, 0.0], [0.0, 0.0, 10.091]], "fractional_positions": {"Ga": "0.0023 0.0024 0.9670; 0.1642 0.2485 0.9634; 0.9993 0.1637 0.2185; 0.1651 0.4092 0.2304; 0.9915 0.9996 0.4719; 0.1562 0.2459 0.4763; 0.9933 0.1691 0.7221; 0.1587 0.4092 0.7089; 0.0071 0.4996 0.9700; 0.1623 0.7560 0.9642; 0.0077 0.6748 0.2158; 0.1641 0.9251 0.2157; 0.9934 0.5022 0.4711; 0.1591 0.7514 0.4718; 0.9966 0.6659 0.7251; 0.1584 0.9227 0.7216; 0.3285 0.0020 0.9682; 0.4965 0.2506 0.9617; 0.3280 0.1709 0.2196; 0.4977 0.3989 0.2238; 0.5070 0.2452 0.4825; 0.3278 0.1613 0.7216; 0.3301 0.4929 0.9672; 0.4989 0.7491 0.9682; 0.4967 0.9290 0.2201; 0.5052 0.7518 0.4728; 0.5044 0.9214 0.7187; 0.8360 0.2567 0.9735; 0.6661 0.1620 0.2148; 0.6740 0.9992 0.4716; 0.8315 0.2488 0.4679; 0.6732 0.1637 0.7266; 0.8389 0.4203 0.7234; 0.6666 0.5008 0.9762; 0.8398 0.7448 0.9738; 0.8392 0.9197 0.2174; 0.6728 0.5004 0.4685; 0.8370 0.7510 0.4673; 0.6786 0.6738 0.7220; 0.8376 0.9153 0.7225", "Lu": "0.3313 0.0021 0.4706; 0.5100 0.4115 0.7235; 0.3274 0.6620 0.2103; 0.3320 0.4910 0.4702; 0.3310 0.6711 0.7258; 0.6682 0.9991 0.9686; 0.8386 0.4162 0.2190; 0.6663 0.6720 0.2213", "N": "0.0006 0.0039 0.2134; 0.1601 0.2469 0.2101; 0.9950 0.1625 0.4792; 0.1418 0.4062 0.4720; 0.9952 0.0055 0.7257; 0.1631 0.2449 0.7296; 0.9953 0.1685 0.9616; 0.1678 0.4130 0.9679; 0.0225 0.5138 0.2153; 0.1583 0.7662 0.1959; 0.0006 0.6640 0.4802; 0.1466 0.9113 0.4704; 0.0021 0.4997 0.7258; 0.1490 0.7617 0.7403; 0.0015 0.6632 0.9606; 0.1668 0.9226 0.9670; 0.3296 0.0067 0.2337; 0.4996 0.2380 0.2149; 0.3311 0.1881 0.4699; 0.5238 0.4073 0.4913; 0.3299 0.9962 0.7051; 0.4995 0.2270 0.7286; 0.3313 0.1660 0.9712; 0.4974 0.4177 0.9547; 0.3355 0.4755 0.2413; 0.4921 0.7706 0.2169; 0.3314 0.6808 0.4700; 0.5178 0.9133 0.4811; 0.3200 0.4899 0.6972; 0.5191 0.7573 0.7241; 0.3313 0.6603 0.9673; 0.4814 0.9111 0.9578; 0.6684 0.9979 0.2055; 0.8324 0.2339 0.2328; 0.6686 0.1616 0.4728; 0.8331 0.4165 0.4576; 0.6743 0.9995 0.7348; 0.8306 0.2566 0.7088; 0.6691 0.1845 0.9687; 0.8389 0.4206 0.9849; 0.6461 0.4901 0.2015; 0.8514 0.7587 0.2393; 0.6683 0.6639 0.4595; 0.8322 0.9161 0.4662; 0.6885 0.5139 0.7429; 0.8387 0.7539 0.7018; 0.6691 0.6704 0.9837; 0.8512 0.9054 0.9737"}}, "run_times": ["one route's r²SCAN+rVV10 relaxations and elastic bands in our DFT code, with starts and steps from PET-MAD (96 atoms): 1,033 s on 8 vCPUs (Intel Xeon).", "a search for paths with PET-MAD, and its r²SCAN+rVV10 saddles in our DFT code, 2 runs (96 atoms): 1,662 to 6,387 s each on 16 vCPUs (Intel Xeon).", "r²SCAN+rVV10 single points in our DFT code, with a search for lower electronic states and Bader charges (96 atoms): 743 s on 8 vCPUs (Intel Xeon).", "the phases, bands and saddle relaxed again in r²SCAN, in our DFT code, with steps from PET-MAD (96 atoms): 1,519 s on 8 vCPUs (Intel Xeon).", "r²SCAN single points in our DFT code, with a search for lower electronic states (96 atoms): 222 s on 8 vCPUs (AMD EPYC).", "the phases, bands and saddle relaxed again in PBEsol, in our DFT code, with steps from PET-MAD (96 atoms): 933 s on 8 vCPUs (AMD EPYC).", "PBEsol single points in our DFT code, with a search for lower electronic states (96 atoms): 140 s on 8 vCPUs (Intel Xeon).", "the phases, bands and saddle relaxed again in LDA, in our DFT code, with steps from PET-MAD (96 atoms): 873 s on 8 vCPUs (Intel Xeon).", "LDA single points in our DFT code, with a search for lower electronic states (96 atoms): 191 s on 8 vCPUs (Intel Xeon).", "HSE06 single points in our DFT code, with a search for lower electronic states (96 atoms): 35 s on one H100.", "r²SCAN+rVV10 single points in our DFT code, with a search for lower electronic states and Berry phases (96 atoms): 503 s on 8 vCPUs (Intel Xeon).", "r²SCAN single points in our DFT code, with a search for lower electronic states and Berry phases (96 atoms): 496 s on 8 vCPUs (Intel Xeon).", "PBEsol single points in our DFT code, with a search for lower electronic states and Berry phases (96 atoms): 290 s on 8 vCPUs (Intel Xeon).", "LDA single points in our DFT code, with a search for lower electronic states and Berry phases (96 atoms): 331 s on 8 vCPUs (AMD EPYC)."]}